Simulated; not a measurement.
{"formula": "Na2Se", "space_group": "Fm-3m", "property": "relaxed structure and ground state", "method": {"name": "BEEF-vdW", "program": "VASP 6.6.1", "in_general": "The crystal is relaxed with density functional theory in VASP, a plane-wave PAW code, using BEEF-vdW, a nonlocal van der Waals functional that was trained on molecules, solids and surfaces, with spin. DFT starts from a learned potential's guess (PET-MAD or PET-OMat) where that lies near the starting structure, and from the starting structure too where the guess goes far. A few collinear magnetic orders are tried wherever a moment survives, and the relaxation keeps the starting symmetry unless such an order lowers it. All this is at 0 K, for perfectly ordered crystals, without zero-point energy, spin–orbit coupling or a Hubbard U. VASP gives the energies, forces and stresses, and our own optimiser moves the atoms and the cell, with the stress corrected for the finite cutoff."}, "structure": {"cell": {"a": 6.873}, "sites": [["Na", "8c", 0.25, 0.25, 0.25], ["Se", "4a", 0, 0, 0]], "relaxed_in": "BEEF-vdW", "starting_structure": "a measured one from the Crystallography Open Database", "before_relaxation": {"space_group": "Fm-3m", "cell": {"a": 6.809}, "sites": [["Na", "8c", 0.25, 0.25, 0.25], ["Se", "4a", 0, 0, 0]]}}, "values": {"volume_Å3_per_atom": 27.05, "density_g_per_cm3": 2.56, "formation_energy_eV_per_atom": -1.109, "band_gap_eV": 2.06, "least_direct_gap_eV": 2.06, "magnetic_order": "none"}, "measured": ["Measured at an unlisted temperature: a = 6.809 Å (Zintl et al., Zeitschrift für Elektrochemie und angewandte physikalische Chemie 40, 588, 1934; COD 1011378). Cells that old were often given in kX units, and so may be 0.2% too short. The relaxed volume is 2.9% larger."], "notes_on_the_results": {"notes": ["Relaxed Na₂Se: space group Fm-3m, 3 atoms in the primitive cell, 27.05 Å³ per atom, 2.56 g/cm³", "Neighbours: Na has 4 Se at 2.98 Å [NaSe₄ tetrahedron]. Se has 8 Na at 2.98 Å [SeNa₈ cube]. The shortest Na–Na distance is 3.44 Å.", "Formation energy: −1.109 eV per atom, from bcc Na (space group Im-3m) and trigonal Se (space group P3_121).", "Magnetism: no moments survive from a start with parallel spins.", "Band gap (BEEF-vdW): 2.06 eV, direct, at Γ."]}, "run_times": {"this_calculation": ["VASP, BEEF-vdW single point, 2 runs (3 atoms): 12 s (4×4×4 k-mesh, spin-polarised, light settings) and 13 s (6×6×6 k-mesh) on 16 vCPUs.", "The learned potential PET-OMat, finite-difference Hessian to precondition DFT's relaxation (3 atoms): 8 s on 4 vCPUs (AMD EPYC).", "VASP, BEEF-vdW relaxation (3 atoms, 4×4×4 k-mesh, 3 steps): 29 s on 16 vCPUs (AMD EPYC).", "VASP, BEEF-vdW single point with band energies (3 atoms, 5×5×5 k-mesh, bands at 56 k-points): 18 s on 16 vCPUs (Intel Xeon).", "Together these used 20 vCPU-minutes."]}}